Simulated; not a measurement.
{"property": "XPS core-level shifts at a defect", "host": "monoclinic ZrO₂", "formula": "ZrO2", "space_group": "P2_1/c", "defect": "Tc on a site of Zr", "symbol": "Tc_Zr(+3)", "charge": 3, "series": ["Core-level shifts of the host's atoms around a guest on a site of Zr in monoclinic ZrO₂"], "method": "Every value is calculated by DFT, and not measured, in the plane-wave PAW program VASP 6.6.1. The cell has 144 sites, on a lattice from r²SCAN in our DFT code, with one mean-value k-point, a cutoff of 410 eV and the PAW files O, Tc_pv and Zr_sv. The start is the lowest state of this charge in an earlier search of many sites, shapes and spins, in r²SCAN and HSE06. Its relaxation is in the meta-GGA r²SCAN, as a closed shell. That state's bonds, charges and core levels are used to choose at most three atoms, within 5.5 Å of the defect. On that structure, r²SCAN, the screened hybrid HSE06 and the GGA PBEsol give each one's binding energy as the difference of two total energies (ΔSCF), without and with a whole core hole. Its electron leaves the cell, the valence electrons relax, and the atoms and the other core electrons are held. The hole has no spin, and there is no spin–orbit coupling. Such an energy holds a constant of the PAW file, so only its shift is given, from a reference in the same supercell. Our own code aligns each cell with the perfect one by its far atoms' core levels, and takes out the potential of a charged defect's images, as Kumagai and Oba's point charges (Phys. Rev. B 89, 195205) in the crystal's calculated static permittivity. Bader charges are from critic2, with the smooth valence density summed in the whole density's basins, so they can differ from all-electron ones. The warm-ups start from neutral atoms' density, which in a charged cell draws a harmless warning from VASP's mixer (BRMIX).", "definitions": "A positive shift is to a higher binding energy. It's that between two peaks of one sample, with one Fermi level, in the limit of few defects. A defect that moves the Fermi level also moves all the peaks together, which isn't counted. A charged defect's own potential is counted, with no screening by free carriers or by a nearby defect of the other sign. The initial-state part is from the Kohn–Sham core level in the ground state, and the screening part is the rest, which is negative where the electrons screen the hole better than at the reference. The final state is the one that an SCF with a closed shell reached, and there are no satellites, widths or intensities. Few atoms lie beside a dilute defect, so a shift doesn't show that its peak could be seen. A small v is a vacancy.", "lab_check": "This method missed its lab check, whose mark was a mean miss of 25%. On 36 shifts of a host's atom with one or two known bonds changed, r²SCAN's mean miss was 0.63 eV, or 56% of the measured shifts' mean size (59% in HSE06 and 52% in PBEsol). Of the 34 that were measured at 0.3 eV or more, it gave 33 the right sign and 1 almost no shift, but it gave the smaller shift of Si–H in silicon the wrong sign. All are lines of O, C, Si, Ge or As, so no metal's line was checked, and none was measured at a lone defect in a bulk crystal. They are of the same bond at a surface, at an interface or in a film, where its strain, screening and charge differ. Our shift was too large in 13 of the 14 where our defect was charged (mostly O–H), and too small in 15 of the 22 where it was neutral. On 6 shifts between two forms of a guest, mostly in heavily doped or implanted samples, r²SCAN's mean miss was 2.55 eV (89%), with every sign right. Most of that miss is from two shifts in SiO₂ between forms of opposite charge, which it made about 2.5 times too large.", "known_error": "In our tests in r²SCAN, a cell about twice as large moved 35 shifts at 16 charged defects by a mean 0.02 eV (1.5% of their mean size) and at most 0.08, and 12 shifts at 6 neutral ones by a mean 0.04 eV (6%) and at most 0.15, at a deep defect in silicon. A cutoff of 600 eV with harder PAW files for the light elements moved 20 shifts by a mean 0.01 eV (0.7%). Like atoms' core levels in the perfect cells differ by up to 0.04 eV, and mostly by under 0.01, so a shift of under 0.1 eV means little. Searching 47 defects again, with three times the random moves, found a state that was over 0.1 eV lower at 5 of their 154 stable charges (3%), all in oxides.", "notes": ["Tc's own line isn't given, as this defect is the reference for Tc's other forms in this crystal."], "lines": [{"line": "O 1s", "atom": "O2", "which": "the O whose bonds the defect changes most, or one of several such, which is on or near a site of its own, 1.8 Å from the nearest part of the defect", "neighbours_in_r²SCAN": "1 Tc at 1.79 Å and 2 Zr at 2.31 to 2.36 Å", "Bader_charge_in_r²SCAN_e": -0.95, "against": "the line of O on the same kind of site in the perfect crystal", "note": "With the hole the lowest empty level lies only 0.13 eV in r²SCAN and 0.12 eV in PBEsol above the highest filled one, at this k-point. So some charge may have fallen towards that hole, or another final state may lie close by, and this shift is less sure.", "shift_eV": {"r²SCAN": 1.87, "HSE06": 2.09, "PBEsol": 1.75}, "shift_from_the_mean_line_of_all_its_sites_eV": {"r²SCAN": 1.65, "HSE06": 1.84, "PBEsol": 1.52}, "agreement_between_methods": "The three methods agree on the sign. They span 0.34 eV, or 18% of their mean size.", "parts_in_r²SCAN_eV": {"initial_state": 2.8, "screening": -0.93}, "alignment_and_images_included_in_r²SCAN_eV": 0.44, "reference_sites_in_r²SCAN": [{"share": 0.5, "neighbours": "4 Zr at 2.15 to 2.27 Å", "Bader_charge_e": -1.36, "shift_from_the_mean_eV": 0.22}, {"is_this_atom's": true, "share": 0.5, "neighbours": "3 Zr at 2.05 to 2.16 Å", "Bader_charge_e": -1.3, "shift_from_the_mean_eV": -0.22}]}, {"line": "Zr 3d", "atom": "Zr17", "which": "of the Zr at and around the defect, the one with the largest initial-state shift, which is on or near a site of its own, 4.0 Å from the nearest part of the defect", "neighbours_in_r²SCAN": "7 O at 2.04 to 2.34 Å", "Bader_charge_in_r²SCAN_e": 2.67, "against": "the line of Zr in the perfect crystal", "shift_eV": {"r²SCAN": 0.69, "HSE06": 0.72, "PBEsol": 0.67}, "agreement_between_methods": "The three methods agree on the sign. They span 0.05 eV, or 7% of their mean size.", "parts_in_r²SCAN_eV": {"initial_state": 0.71, "screening": -0.02}, "alignment_and_images_included_in_r²SCAN_eV": 0.41, "reference_sites_in_r²SCAN": [{"neighbours": "7 O at 2.05 to 2.27 Å", "Bader_charge_e": 2.66}]}], "structure_in_r²SCAN": {"shape": "One Tc lies on a 7-fold site of Zr, with 7 O at 1.79 to 2.29 Å.", "largest_force_eV_per_Å": 0.03, "triplet_above_the_closed_shell_at_this_structure_and_k_point_eV": 1.16, "nearest_and_most_shifted_atoms": {"columns": "atom, x, y and z (Å from the defect's middle), Bader charge (e), and initial-state shift (eV; O 1s and Zr 3d) from its own site in the perfect crystal, or for one of the defect's own atoms from its reference", "rows": ["Tc1 0.000 0.000 0.000 +2.61 –", "O2 -1.060 1.306 0.613 -0.95 +2.80", "O3 -1.451 -1.058 -0.268 -0.96 +2.36", "O4 0.622 -1.311 1.187 -1.06 +2.06", "O5 1.462 0.943 -0.830 -1.11 +1.81", "O6 -0.641 0.544 -1.831 -1.13 +1.42", "O7 1.108 1.017 1.624 -1.23 +0.96", "O8 1.092 -1.577 -1.242 -1.27 +0.59", "Zr9 -2.465 -0.475 -2.272 +2.67 +0.64", "Zr10 0.454 2.169 -2.672 +2.68 +0.59", "Zr11 -0.378 2.173 2.693 +2.66 +0.53", "Zr12 2.299 2.592 0.457 +2.67 +0.46", "Zr13 2.289 -2.667 0.352 +2.67 +0.48", "Zr14 2.722 -0.524 -2.249 +2.66 +0.39", "Zr15 1.870 -0.448 3.063 +2.67 +0.49", "O16 -2.100 -1.951 2.270 -1.29 +0.49", "Zr17 -2.928 -2.724 0.467 +2.67 +0.71", "O18 -3.872 -1.611 -1.185 -1.35 +0.71"]}, "primitive_cell_Å": ["5.1534 0.0000 -0.0098", "0.0000 5.2249 0.0000", "-0.8617 0.0000 5.2606"], "supercell_matrix": [[-1, -2, -1], [1, -2, 1], [-2, 1, 1]], "nearest_image_Å": 12.5}, "run_times": ["r²SCAN relaxation in VASP, with core levels and a triplet's single point (144 atoms): 1,947 s on 16 vCPUs (AMD EPYC).", "r²SCAN relaxation of the perfect cell in VASP, with core levels and Bader charges (144 atoms): 405 s on 16 vCPUs (AMD EPYC).", "r²SCAN single point in VASP, and its Bader charges in critic2, 2 runs (144 atoms): 269 to 312 s each on 16 vCPUs (AMD EPYC).", "r²SCAN single points without a core hole and with each, in VASP, from a semilocal warm-up, 3 runs (144 atoms): 577 to 1,724 s each on 16 vCPUs (AMD EPYC).", "HSE06 single point without a core hole, in VASP, from a semilocal warm-up, 2 runs (144 atoms): 1,093 to 1,351 s each on 16 vCPUs (AMD EPYC).", "HSE06 single point with a core hole, in VASP, from a semilocal warm-up, 5 runs (144 atoms): 1,035 to 1,271 s each on 16 vCPUs (AMD EPYC).", "PBEsol single points without a core hole and with each, in VASP, from a semilocal warm-up, 3 runs (144 atoms): 239 to 523 s each on 16 vCPUs (AMD EPYC).", "PBEsol single point without a core hole, in VASP, from a semilocal warm-up (144 atoms): 140 s on 16 vCPUs (AMD EPYC)."]}